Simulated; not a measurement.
{"formula": "W3Mo", "space_group": "Fm-3m", "property": "surface energy and work function", "of": {"face": "(1 1 1)", "termination": "half a plane of Mo, with W at 0.91 Å beneath it as cut"}, "method": {"name": "r²SCAN on a slab", "program": "dft", "known_error": "In our r²SCAN tests, work functions were 0.2 eV too low on average and up to 0.7 (37 faces of 16 crystals), and five elements' mean surface energies within 21% of measurement; compounds' are untested."}, "notes": ["The surface stress is rough: in our test on one face of a metal, it went from 0.8 to 1.9 N/m with the mesh and the thickness.", "The cut leaves half of one plane on each side, and a face that ends in a whole plane can have very different values.", "The cut breaks 40.4 W–Mo (2.74 to 3.16 Å) and 28.8 W–W (2.74 to 3.16 Å) bonds per nm², for the two new faces together.", "The slab is bare and stoichiometric. A learned potential (PET-OMat) chose its cut and starting positions, from which r²SCAN relaxed it. A reconstruction may have been missed, and no other thickness was tried.", "The values leave out spin–orbit coupling."], "structure": {"cell": {"a": 6.329}, "sites": [["W", "4a", 0, 0, 0], ["W", "8c", 0.25, 0.25, 0.25], ["Mo", "4b", 0.5, 0.5, 0.5]], "relaxed_in": "r²SCAN", "starting_structure": "a calculated one from the Open Quantum Materials Database", "slab": {"atoms": 32, "thickness_A": 14.6, "surface_cell": {"a": 4.48, "b": 7.75, "gamma": 90.0}}}, "values": {"surface_energy_J_per_m2": 3.75, "work_function_eV": 4.07, "tensile_surface_stress_averaged_over_directions_N_per_m": 2.0, "outer_atoms_move_out_from_slab_middle_A": {"Mo": -0.29}}, "ground_state": {"method": "r²SCAN", "program": "dft", "energy_above_hull_meV_per_atom": 2, "magnetic_order": "none"}, "notes_on_the_results": {"notes": ["Another cut of this face gives 3.63 J/m², as the mean of its two sides."]}, "run_times": {"this_property": ["The learned potential PET-OMat, first guess at the structure, which DFT may not use (4 atoms): 11 s on 4 vCPUs (AMD EPYC).", "The learned potential PET-OMat, screening and relaxations of candidate slabs, 3 runs (at most 112 atoms): from 17 s (1 face) to 49 s (8 faces) on 16 vCPUs, summing to 1.8 min.", "r²SCAN relaxation in a fixed cell, 6 runs (cell with vacuum): from 18 s (16 atoms, 81 k-points, 6 steps) to 2.6 min (40 atoms, 45 k-points, 7 steps) on 16 vCPUs (AMD EPYC), summing to 5.6 min.", "r²SCAN single point, 8 runs: from 11 s (16 atoms, 169 k-points, cell with vacuum) to 2.0 min (40 atoms, 91 k-points, cell with vacuum) on 16 vCPUs (AMD EPYC), summing to 5.3 min.", "r²SCAN single point, 4 runs: from 26 s (4 atoms, 3,042 k-points) to 48 s (4 atoms, 3,393 k-points) on 4 vCPUs (AMD EPYC), summing to 2.5 min.", "Together these used 3.5 vCPU-hours.", "These runs were for 6 cuts of its faces together."]}}